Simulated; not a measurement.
{"formula": "BiSbTe3", "space_group": "P2_1/m", "property": "relaxed structure and formation energy", "method": {"name": "r²SCAN+rVV10", "program": "dft", "known_error": "On compounds with a large volume per atom in our tests, it missed measured formation enthalpies by 0.06 eV per atom and volumes by 1.7% on average. Its competing phases and elements may have used any of our builds. Put on one zero, their energies agreed within 0.13 meV per atom in nine of ten, but about one magnetic run in fifty ended in another state."}, "notes": ["A learned potential took the relaxation's first steps, and DFT finished it. No distortion of lower symmetry was looked for, except any that an order of spins or orbitals brings, so the crystal may be unstable against one.", "The values with spin–orbit coupling rest on a further run, with no atom moved. All the others leave it out. In our tests on four compounds of Pb, formation energies lay 0.12 eV per atom below measured enthalpies on average without the coupling, and 0.03 below with it.", "The hull is built from a list of measured and predicted phases of these elements, in the same method. Most of those were relaxed by a learned potential and then loosely by DFT, which in a few left the potential's cell as it was.", "Without spin–orbit coupling, which lowers free atoms of Tl, Pb, Bi and Po, the cohesive energy is too high.", "A label such as Te1 counts that element's sites, in the structure's order.", "The formation energy is relative to rhombohedral Bi, rhombohedral Sb and trigonal Te.", "Its two gaps alone don't show whether spin–orbit coupling has inverted the bands.", "Without spin–orbit coupling, the gap in r²SCAN+rVV10 of a compound of Pb, Bi or Po can be far wider than the real one, as it is in PbTe and Bi₂Te₃.", "With spin–orbit coupling a gap in r²SCAN+rVV10 is usually too narrow, unless the bands are inverted, so it needn't be nearer the real one than the gap without."], "caution": "Some of these results are doubtful; see the notes after them.", "structure": {"cell": {"a": 7.435, "b": 4.305, "c": 11.295, "beta": 100.95}, "sites": [["Bi", "2e", 0.1388, 0.25, 0.1425], ["Sb", "2e", 0.2649, 0.25, 0.5002], ["Te", "2e", 0.5365, 0.25, 0.3373], ["Te", "2e", 0.7418, 0.25, 0.0193], ["Te", "2e", 0.9635, 0.25, 0.6655]], "relaxed_in": "r²SCAN+rVV10", "before_relaxation": {"source": "a calculated one from the Alexandria database", "space_group": "P2_1/m", "cell": {"a": 7.606, "b": 4.354, "c": 11.52, "beta": 101.81}, "sites": [["Bi", "2e", 0.1326, 0.25, 0.1461], ["Sb", "2e", 0.2657, 0.25, 0.5006], ["Te", "2e", 0.5299, 0.25, 0.3406], ["Te", "2e", 0.7453, 0.25, 0.0103], ["Te", "2e", 0.9644, 0.25, 0.6626]]}}, "values": {"formation_energy_eV_per_atom": -0.161, "energy_above_hull_meV_per_atom": 40, "cohesive_energy_eV_per_atom": 2.73, "band_gap_eV": 0.64, "gap_is_direct": false, "least_direct_gap_eV": 0.76, "density_g_per_cm3": 6.68, "volume_Å3_per_atom": 35.49, "magnetic_order": "none", "formation_energy_with_spin_orbit_eV_per_atom": -0.117, "band_gap_with_spin_orbit_eV": 0.22, "least_direct_gap_with_spin_orbit_eV": 0.38, "dimensions_of_bonding": 3, "is_polar": false, "nearest_neighbours_Å": {"Sb–Te": 2.98, "Bi–Te": 3.01}, "neighbours": {"Bi": "6 Te at 3.01 to 3.33 Å [BiTe₆ octahedron, uneven bonds, angles 81 to 95°]", "Sb": "6 Te at 2.98 to 3.18 Å [SbTe₆ octahedron, angles 87 to 94°]", "Te1": "3 Sb (1 at 2.98 and 2 at 3.02 Å) and 1 Bi at 3.33 Å", "Te2": "3 Bi (1 at 3.01 and 2 at 3.06 Å)", "Te3": "3 Sb (2 at 3.13 and 1 at 3.18 Å) and 2 Bi at 3.25 Å"}, "shortest_distances_of_other_pairs_Å": {"Bi–Sb": 3.97}, "lowest_mixture_of_other_formulas": [{"formula": "BiSb3Te6", "space_group": "Cm", "share_of_atoms": 0.667, "formation_energy_eV_per_atom": -0.167, "structure_is_from": "the Materials Project"}, {"formula": "Bi2Te3", "space_group": "R-3m", "share_of_atoms": 0.333, "formation_energy_eV_per_atom": -0.268, "structure_is_from": "the Materials Project"}], "energy_above_that_mixture_meV_per_atom": 40}, "notes_on_the_results": {"notes": ["With a gap as narrow as this crystal's, r²SCAN+rVV10 can put the wrong valley lowest, as it does in Ge.", "Through its 6 Te, Bi shares a face with 1 Sb, edges with 4 Bi, and corners with 6 Sb. Through its 6 Te, Sb shares a face with 1 Bi, edges with 6 Sb, and corners with 6 Bi.", "Another structure of this formula, one from the Materials Project in space group R3m, lies 34 meV per atom below the crystal. That structure has a formation energy of −0.194 eV per atom and 35.1 Å³ per atom, and is listed with 5 atoms in its primitive cell. On its own mesh of k-points, that structure's gap is 0.8 eV in r²SCAN+rVV10 (a full calculation, which looks between those k-points, may find it up to 1 eV narrower, or closed).", "No moments survive from a start with parallel spins.", "The band gap is indirect, from a point near k = (0.14, 0, −0.04) to the zone-boundary point k = (0.5, 0, −0.5). The least direct gap lies at Γ. Here k is in the reciprocal axes of the conventional cell."]}, "run_times": {"relaxation_and_ground_state": ["The learned potential PET-MAD, first guess at the structure, which DFT may not use (10 atoms): 14 s on 4 vCPUs (Intel Xeon).", "r²SCAN+rVV10 single point, 2 runs (10 atoms): 9 s (36 k-points) and 16 s (24 k-points, spin-polarised) on 4 vCPUs (AMD EPYC).", "r²SCAN+rVV10 relaxation, 2 runs (10 atoms): 10 s (120 k-points, 5 steps) and 17 s (48 k-points, 11 steps) on 16 vCPUs (AMD EPYC).", "r²SCAN+rVV10 single point with band energies, 3 runs (10 atoms, 72 k-points): from 8 s (bands at 30 k-points) to 13 s (bands at 136 k-points) on 16 vCPUs (AMD EPYC), summing to 32 s.", "r²SCAN+rVV10+SOC single point with band energies, 2 runs (10 atoms, 36 k-points): 14 s (with a search for the band edges over many further k-points) and 15 s (bands at 13 k-points) on 16 vCPUs (AMD EPYC).", "Together these used 26 vCPU-minutes."]}}